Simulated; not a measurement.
{"formula": "CrBr3", "space_group": "R-3", "property": "the optical frequencies, with the atoms that move in each", "method": {"name": "lattice dynamics at Γ, starting from the crystal as relaxed in revPBE", "program": "our DFT code", "run_in": "revPBE", "as_run": ["Our DFT code calculated the vibrations at Γ by perturbation theory in revPBE, for the relaxed crystal, in its magnetic order."], "in_general": "The harmonic frequencies at the zone centre of the primitive cell are calculated in the ground state's own method and magnetic order, for a metal or an insulator. They leave out the longitudinal shift, anharmonicity and the rest of the zone, so they can't show that a crystal is stable. Against 15 or more crystals' measurements, r²SCAN's and HSE06's highest frequency was typically 2 or 3% off, more if soft. Our DFT code gives the force constants, or VASP the forces on displaced atoms, from which our own scripts take them. The scripts impose the crystal's symmetry and the acoustic sum rule, and find the modes.", "caveats": ["It is sometimes given in P3, a subgroup of this structure's R-3."]}, "notes": ["Our DFT code calculated the vibrations at Γ by perturbation theory in revPBE, for the relaxed crystal, in its magnetic order."], "caution": "Some of these results are doubtful; see the notes after them.", "values": {"lowest_optical_vibration_at_Γ_in_cm⁻¹": 62, "highest_vibration_at_Γ_without_the_longitudinal_shift_in_cm⁻¹": 283}, "structure": {"cell": {"a": 6.552, "c": 25.645}, "sites": [["Cr", "6c", 0, 0, 0.1667], ["Br", "18f", -0.0299, 0.3035, 0.1103]], "relaxed_in": "revPBE", "starting_structure": "a measured one from the Crystallography Open Database"}, "notes_on_the_results": {"notes": ["Optical vibrations at Γ in cm⁻¹, each with the element that has the largest share of its kinetic energy: 62 (×2, 100% Br), 69 (98% Br), 88 (100% Br), 95 (×2, 97% Br), 111 (78% Br), 127 (×2, 95% Br), 138 (×2, 91% Br), 138 (×2, 100% Br), 163 (100% Br), 165 (100% Br), 208 (78% Cr), 225 (×2, 79% Cr), 249 (×2, 86% Cr), 283 (80% Cr). In a polar crystal these are the transverse frequencies.", "Each element's frequency in cm⁻¹, if one of its atoms moved in every primitive cell, all in step, with the other atoms held, as a root mean square over sites and directions: Cr 221 and Br 122. The root mean square of all the frequencies at Γ, with the three acoustic ones as zero, is 153 cm⁻¹."], "on_the_method": {"caveats": ["Its layers, chains or molecules are all but unbound in this functional, so its volume probably depends on where the relaxation stopped."]}}, "run_times": {"this_calculation": ["Our DFT code, revPBE DFPT Γ-point phonons with their ground state (8 atoms, 4×4×4 k-mesh, spin-polarised): 41 s on 16 vCPUs (AMD EPYC)."]}}